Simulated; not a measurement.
{"material": "amorphous Ca₀.₈Si₀.₂O₁.₂ on GaN", "family": "amorphous insulators on GaN and silicon carbide", "design": {"channel": "GaN", "host": "Ca", "guest": "Si", "share": 0.2, "nitrogen": 0}, "what": "one cell of amorphous Ca₀.₈Si₀.₂O₁.₂", "formula": "Ca40O60Si10", "method": "Quenched from the melt with the learned potential PET-MAD, which also gave the vibrations, and relaxed with its cell in r²SCAN (our DFT code). The gap with vibrations is from one snapshot, so its difference from the gap at rest is noisy. A gap is at Γ. It passes over one filled level for every 20 anions, and up to as many empty ones that are spread over fewer than ten atoms. Our DFT code is version 0.2.0, and VASP is version 6.6.1, in our patched build r10. PET-MAD gives forces in two ways, as the gradient of its energy and by a quicker direct prediction, which needn't agree with it. This cell was quenched with the gradient, and the glasses in the method's own check against measurements with the direct forces. The optical permittivity is from r²SCAN in VASP.", "check_against_measurements": {"summary": "Barriers for holes were compared with 18 photoemission values from three groups, mostly of simple oxides on GaN. A change of insulator within one group's values was 0.63 eV off, against 1.03 eV for predicting no change, but among the metal oxides alone it was hardly better than predicting no change. Barriers for electrons failed the same check (1.6 eV off, no better than no change), and oxynitrides, the interface's own dipole and the other properties are unchecked.", "properties": {"barrier for holes": {"bar": "missed, with an error in a change of 0.63 eV, where 0.5 was allowed and predicting no change gives 1.03", "least_change_taken_as_resolved": "0.65 eV"}}, "failed": {"barrier for electrons": "an error in a change of 1.63 eV, against a bar of 0.50 and 1.60 for predicting no change"}}, "known_limit": "Against 12 measured cases on GaN and SiC, ten of this method's conduction edges were within about 0.8 eV, as often high as low. MgO's was about 3 eV too low, and that of an oxide of Al and Ti 1.5 eV too high. So a change in the barrier for electrons between insulators was no better than predicting none.", "caveats": ["By our own rule, a cell is partly crystallised if its cations' strongest Bragg peak is over half a perfect crystal's. Glassy ones have 0.15 to 0.4 of it, and some lie between.", "The hybrid's gaps of these glasses can miss those of real films by about 2 eV either way. Silica's is 9.9 eV against a measured 8.9 (Afanas'ev and Stesmans, 2000), and MgO's barriers on GaN are 2.3 eV for holes and 0.1 for electrons, against a measured 1.2 and 2.8 (Supardan and colleagues, 2019)."], "quench_ps": 14.1, "partly_crystallised": false, "density_g_cm3": 2.842, "optical_permittivity_zz": 2.945, "gap_ev": {"r2scan": 3.907, "hse06": 4.892, "dielectric_dependent_pbe0": 6.425, "dielectric_dependent_pbe0_with_vibrations": 6.166}, "cations": {"Ca": {"anions_around": 5.45, "median_bond_angstrom": 2.344}, "Si": {"anions_around": 4.0, "median_bond_angstrom": 1.638}}, "largest_force_left_ev_angstrom": 0.059, "structure_from_learned_potential": {"lattice_angstrom": [[11.859, 0.0, 0.0], [0.0, 11.859, 0.0], [0.0, 0.0, 11.859]], "sites_fractional": [["Ca", 0.5587, 0.1237, 0.1507], ["O", 0.7384, 0.8891, 0.4561], ["Si", 0.0544, 0.3227, 0.1681], ["Ca", 0.9043, 0.2404, 0.6652], ["O", 0.8028, 0.5067, 0.0799], ["O", 0.1653, 0.2616, 0.216], ["O", 0.0325, 0.1036, 0.3599], ["Ca", 0.8916, 0.4493, 0.4474], ["Si", 0.3245, 0.4995, 0.5252], ["O", 0.4244, 0.3764, 0.9623], ["Si", 0.2998, 0.8318, 0.4384], ["O", 0.5294, 0.5313, 0.7461], ["O", 0.9663, 0.5897, 0.9598], ["O", 0.6534, 0.7313, 0.5854], ["Ca", 0.6877, 0.6582, 0.1373], ["Ca", 0.8404, 0.7705, 0.3307], ["Ca", 0.5774, 0.6396, 0.8874], ["O", 0.5681, 0.2638, 0.51], ["Ca", 0.1794, 0.7288, 0.6955], ["Ca", 0.7724, 0.9308, 0.0868], ["O", 0.7582, 0.184, 0.4148], ["Ca", 0.8527, 0.1976, 0.2365], ["Ca", 0.7957, 0.2002, 0.9223], ["O", 0.97, 0.1693, 0.8362], ["Ca", 0.0791, 0.7009, 0.4495], ["O", 0.2232, 0.4863, 0.4293], ["O", 0.1017, 0.4268, 0.0907], ["O", 0.2639, 0.728, 0.3554], ["O", 0.604, 0.9308, 0.1991], ["Ca", 0.3628, 0.7785, 0.9519], ["Ca", 0.3635, 0.4488, 0.7912], ["O", 0.1028, 0.9811, 0.1822], ["O", 0.4459, 0.5129, 0.463], ["O", 0.1706, 0.7479, 0.8917], ["Ca", 0.617, 0.137, 0.6535], ["Ca", 0.0448, 0.3315, 0.9114], ["O", 0.0387, 0.6352, 0.6242], ["Ca", 0.2325, 0.8402, 0.1933], ["O", 0.3115, 0.3884, 0.6085], ["O", 0.8493, 0.7621, 0.1393], ["O", 0.8482, 0.8283, 0.6472], ["Ca", 0.9967, 0.7633, 0.0308], ["Ca", 0.6942, 0.4284, 0.7424], ["O", 0.3783, 0.1567, 0.1221], ["O", 0.6644, 0.6802, 0.3203], ["Ca", 0.2806, 0.3005, 0.0618], ["Ca", 0.2481, 0.5724, 0.2552], ["Ca", 0.5724, 0.8321, 0.3705], ["Ca", 0.6435, 0.5573, 0.4667], ["O", 0.2538, 0.0927, 0.6085], ["Ca", 0.4204, 0.359, 0.3292], ["O", 0.7607, 0.591, 0.8649], ["O", 0.1984, 0.1886, 0.9249], ["Ca", 0.8911, 0.9776, 0.7737], ["Ca", 0.1209, 0.4669, 0.6472], ["Ca", 0.0709, 0.0839, 0.0178], ["O", 0.976, 0.3677, 0.272], ["Ca", 0.3642, 0.9488, 0.6697], ["O", 0.192, 0.9273, 0.7652], ["O", 0.2976, 0.601, 0.6163], ["O", 0.0045, 0.8859, 0.3718], ["O", 0.8617, 0.3979, 0.8874], ["O", 0.4236, 0.8273, 0.4977], ["O", 0.9423, 0.6135, 0.3588], ["O", 0.0145, 0.3457, 0.5548], ["O", 0.8822, 0.0082, 0.2287], ["O", 0.3708, 0.5889, 0.9705], ["O", 0.4569, 0.797, 0.7913], ["O", 0.5744, 0.2553, 0.2882], ["O", 0.7796, 0.501, 0.5926], ["O", 0.3095, 0.2338, 0.3969], ["Si", 0.1564, 0.8856, 0.8892], ["Ca", 0.1307, 0.2965, 0.412], ["O", 0.0258, 0.9191, 0.9168], ["Si", 0.7252, 0.8486, 0.5892], ["Ca", 0.6725, 0.3855, 0.1576], ["Ca", 0.859, 0.6432, 0.6851], ["O", 0.5015, 0.9791, 0.0092], ["O", 0.7201, 0.215, 0.1014], ["Si", 0.6532, 0.2732, 0.4021], ["Si", 0.0091, 0.9911, 0.2809], ["O", 0.5657, 0.5235, 0.0624], ["O", 0.6058, 0.7904, 0.0205], ["O", 0.4696, 0.0778, 0.761], ["O", 0.282, 0.9444, 0.3616], ["O", 0.3722, 0.4591, 0.1624], ["O", 0.4158, 0.8131, 0.1402], ["O", 0.9723, 0.0662, 0.6161], ["Ca", 0.9651, 0.5596, 0.1805], ["Ca", 0.3774, 0.2192, 0.5643], ["O", 0.2407, 0.934, 0.9855], ["O", 0.1709, 0.4497, 0.8276], ["Si", 0.8473, 0.5206, 0.9477], ["O", 0.7653, 0.0025, 0.9141], ["Ca", 0.3647, 0.0893, 0.9373], ["O", 0.9808, 0.2383, 0.0885], ["Ca", 0.8621, 0.0335, 0.4667], ["Ca", 0.1249, 0.0056, 0.5082], ["Ca", 0.1357, 0.1195, 0.749], ["Ca", 0.5943, 0.9399, 0.8413], ["O", 0.7095, 0.3974, 0.3687], ["O", 0.1322, 0.677, 0.1418], ["O", 0.7319, 0.2411, 0.7432], ["O", 0.2066, 0.834, 0.5408], ["Ca", 0.4757, 0.6838, 0.6388], ["Si", 0.4356, 0.4878, 0.0413], ["O", 0.6705, 0.9547, 0.6581], ["Ca", 0.1626, 0.5702, 0.9702], ["Ca", 0.2682, 0.1086, 0.2661], ["Si", 0.5279, 0.877, 0.0969]]}, "structure_after_r2scan": {"lattice_angstrom": [[11.987, -0.187, -0.188], [-0.187, 12.024, 0.172], [-0.188, 0.172, 11.538]], "sites_fractional": [["Ca", 0.5556, 0.1193, 0.1475], ["O", 0.7511, 0.8846, 0.4613], ["Si", 0.0498, 0.3127, 0.1589], ["Ca", 0.8934, 0.2305, 0.6531], ["O", 0.8075, 0.5034, 0.0889], ["O", 0.1592, 0.2491, 0.203], ["O", 0.0512, 0.0906, 0.3544], ["Ca", 0.8857, 0.4469, 0.4491], ["Si", 0.3175, 0.5049, 0.5201], ["O", 0.4238, 0.3817, 0.9568], ["Si", 0.3068, 0.8417, 0.4368], ["O", 0.5326, 0.5396, 0.7378], ["O", 0.9645, 0.601, 0.9671], ["O", 0.6418, 0.74, 0.5813], ["Ca", 0.6959, 0.6548, 0.1418], ["Ca", 0.8466, 0.758, 0.3451], ["Ca", 0.5823, 0.6455, 0.8837], ["O", 0.5639, 0.2708, 0.509], ["Ca", 0.1853, 0.7246, 0.6976], ["Ca", 0.7698, 0.9282, 0.097], ["O", 0.7616, 0.1961, 0.4343], ["Ca", 0.847, 0.1987, 0.2314], ["Ca", 0.7986, 0.2004, 0.9236], ["O", 0.9652, 0.168, 0.831], ["Ca", 0.0971, 0.6826, 0.4381], ["O", 0.2068, 0.5038, 0.4304], ["O", 0.094, 0.4176, 0.0786], ["O", 0.2771, 0.7364, 0.3567], ["O", 0.6026, 0.9315, 0.2053], ["Ca", 0.3622, 0.7785, 0.9514], ["Ca", 0.361, 0.4653, 0.7867], ["O", 0.0755, 0.9547, 0.1669], ["O", 0.4309, 0.5209, 0.4464], ["O", 0.169, 0.7497, 0.892], ["Ca", 0.6201, 0.1367, 0.6475], ["Ca", 0.0423, 0.332, 0.8995], ["O", 0.0453, 0.6342, 0.6207], ["Ca", 0.2354, 0.8466, 0.1885], ["O", 0.3073, 0.3925, 0.6044], ["O", 0.8497, 0.7676, 0.148], ["O", 0.8408, 0.8141, 0.6706], ["Ca", 0.0016, 0.7728, 0.0505], ["Ca", 0.6949, 0.4306, 0.7485], ["O", 0.3767, 0.1552, 0.1191], ["O", 0.6679, 0.6771, 0.3272], ["Ca", 0.2803, 0.2994, 0.0552], ["Ca", 0.2845, 0.5857, 0.2594], ["Ca", 0.582, 0.8262, 0.379], ["Ca", 0.6391, 0.5581, 0.4779], ["O", 0.2442, 0.0991, 0.5993], ["Ca", 0.4383, 0.36, 0.3322], ["O", 0.759, 0.5902, 0.8707], ["O", 0.1957, 0.1862, 0.9176], ["Ca", 0.8813, 0.9746, 0.7775], ["Ca", 0.1196, 0.4664, 0.6393], ["Ca", 0.0633, 0.0837, 0.0101], ["O", 0.979, 0.3539, 0.2684], ["Ca", 0.3584, 0.9544, 0.6645], ["O", 0.1918, 0.9313, 0.7614], ["O", 0.3007, 0.6013, 0.617], ["O", 0.0048, 0.8777, 0.3765], ["O", 0.8658, 0.4068, 0.8899], ["O", 0.4307, 0.8477, 0.4975], ["O", 0.9455, 0.6034, 0.3591], ["O", 0.0121, 0.3389, 0.5539], ["O", 0.8754, 0.0125, 0.2453], ["O", 0.3717, 0.5905, 0.9662], ["O", 0.4533, 0.8026, 0.789], ["O", 0.5813, 0.2457, 0.2874], ["O", 0.7839, 0.506, 0.5965], ["O", 0.3114, 0.2512, 0.3956], ["Si", 0.1544, 0.885, 0.8868], ["Ca", 0.1275, 0.2887, 0.4112], ["O", 0.0264, 0.917, 0.9103], ["Si", 0.728, 0.8464, 0.5975], ["Ca", 0.6688, 0.3833, 0.1499], ["Ca", 0.877, 0.6361, 0.6998], ["O", 0.4934, 0.9723, 0.0089], ["O", 0.7139, 0.217, 0.0967], ["Si", 0.6545, 0.2761, 0.4058], ["Si", 0.0062, 0.9816, 0.2806], ["O", 0.5677, 0.5269, 0.0592], ["O", 0.6067, 0.7929, 0.0268], ["O", 0.4708, 0.0804, 0.7508], ["O", 0.2789, 0.9497, 0.3548], ["O", 0.3784, 0.4561, 0.1617], ["O", 0.4177, 0.8036, 0.1448], ["O", 0.967, 0.0591, 0.6135], ["Ca", 0.9794, 0.5474, 0.1847], ["Ca", 0.3741, 0.225, 0.5742], ["O", 0.2399, 0.9304, 0.9888], ["O", 0.169, 0.4568, 0.8254], ["Si", 0.8496, 0.5239, 0.9546], ["O", 0.7631, 0.0067, 0.9213], ["Ca", 0.357, 0.0851, 0.9361], ["O", 0.9694, 0.2304, 0.08], ["Ca", 0.8593, 0.0343, 0.4571], ["Ca", 0.1155, 0.9881, 0.5152], ["Ca", 0.1256, 0.1192, 0.7401], ["Ca", 0.5917, 0.9451, 0.8427], ["O", 0.701, 0.4028, 0.3686], ["O", 0.1417, 0.6705, 0.1514], ["O", 0.73, 0.2457, 0.7424], ["O", 0.2194, 0.8341, 0.5433], ["Ca", 0.4704, 0.6963, 0.6356], ["Si", 0.4373, 0.4897, 0.0377], ["O", 0.684, 0.9571, 0.6615], ["Ca", 0.1571, 0.5721, 0.9723], ["Ca", 0.271, 0.1182, 0.2745], ["Si", 0.5274, 0.8726, 0.1017]]}, "run_times": ["r²SCAN and HSE06 on the channel's crystal in our DFT code (4 atoms): 11 s on 16 vCPUs (Intel Xeon).", "melt and quench of the insulator on the channel with PET-MAD, 10 runs (298 atoms): 1,369 to 2,965 s each on 16 vCPUs (AMD EPYC).", "r²SCAN relaxation of the stack in our DFT code, 10 runs (388 atoms): 345 to 1,219 s each on 16 vCPUs (Intel Xeon).", "melt, quench and vibrations of the glass with PET-MAD, on its energy's gradient, 6 runs (110 atoms): 2,086 to 2,393 s each on 4 vCPUs (Intel Xeon).", "r²SCAN relaxation of the glass in our DFT code, 6 runs (110 atoms): 94 to 356 s each on 16 vCPUs (AMD EPYC, Intel Xeon).", "levels of the glass in our DFT code, once with HSE06 and twice with dielectric-dependent PBE0, 6 runs (110 atoms): 266 to 454 s each on 16 vCPUs (AMD EPYC, Intel Xeon)."]}